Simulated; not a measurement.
{"formula": "Tl4Er3ScS8", "space_group": "R-3m", "property": "electric field gradients and quadrupole couplings", "method": {"name": "r²SCAN+rVV10", "program": "our DFT code", "known_error": "In our tests on 74 crystals, 83 quadrupole couplings of various elements lay typically 10% from the measured ones, and within 25% four times in five, though small ones can be far off."}, "notes": ["The gradients are for atoms at rest. Vzz is the tensor's principal value of largest size. A coupling is the size of eQVzz/h, for the isotope's tabulated quadrupole moment Q (Stone, IAEA, INDC(NDS)-0833, 2021). A site's number counts its element's sites in the structure's order.", "Spin–orbit coupling is left out, which can move the gradients at and beside Tl. In our tests it moved some heavy elements' by next to nothing, and Bi's in Bi₂Se₃ by over half.", "We haven't compared a gradient at Tl1 and Tl2 with measurement, so the known error doesn't cover it.", "Any hyperfine field from the 4f moments of Er is left out.", "The remaining notes are on the crystal's structure and ground state.", "Er is calculated as trivalent, with its 4f electrons held in the core, so their moment and levels are left out. Its PAW file is pslibrary's, regenerated with an added f projector that was set by agreement with VASP.", "The gap in r²SCAN+rVV10 is typically 20 to 30% too narrow, by our tests.", "With spin–orbit coupling a gap in r²SCAN+rVV10 is usually too narrow, so it needn't be nearer the real one than the gap without.", "The ground state's values with spin–orbit coupling are our DFT code's without it, plus the changes that VASP finds in r²SCAN, since our DFT code can't add it with our PAW files that hold 4f electrons in the core."], "caution": "The crystal's structure or ground state is in some doubt; see the notes after the results.", "values": {"sites": {"Tl1": {"Vzz_1e21_V_per_m2": -7.61, "asymmetry": 0.0}, "Tl2": {"Vzz_1e21_V_per_m2": -8.8, "asymmetry": 0.04}, "Er": {"Vzz_1e21_V_per_m2": null}, "Sc": {"Vzz_1e21_V_per_m2": 0.27, "asymmetry": 0.0, "Vzz_axis": "along c", "isotope": "45Sc", "quadrupole_coupling_size_MHz": 1.45, "highest_NQR_line_MHz": 0.311}, "S1": {"Vzz_1e21_V_per_m2": 1.51, "asymmetry": 0.0, "isotope": "33S", "quadrupole_coupling_size_MHz": 2.53, "highest_NQR_line_MHz": 1.27}, "S2": {"Vzz_1e21_V_per_m2": 1.57, "asymmetry": 0.77, "isotope": "33S", "quadrupole_coupling_size_MHz": 2.64, "highest_NQR_line_MHz": 1.45}}}, "structure": {"cell": {"a": 7.804, "c": 22.37}, "sites": [["Tl", "3a", 0, 0, 0], ["Tl", "9e", 0.5, 0, 0], ["Er", "9d", 0.5, 0, 0.5], ["Sc", "3b", 0, 0, 0.5], ["S", "6c", 0, 0, 0.2331], ["S", "18h", 0.1621, 0.8379, 0.565]], "relaxed_in": "r²SCAN+rVV10", "starting_structure": "a calculated one from the Alexandria database"}, "ground_state": {"method": "r²SCAN+rVV10", "program": "our DFT code", "energy_above_hull_meV_per_atom": 6, "magnetic_order_without_4f_moments": "none"}, "notes_on_the_results": {"notes": ["In 10²¹ V/m², Vzz comes out as +3.84 (asymmetry 0.20) at Er. That isn't given as a value, since the 4f electrons are frozen as a round shell, which leaves out their own gradient.", "The remaining notes are on the crystal's structure and ground state.", "The ground state's band edges weren't searched for again with spin–orbit coupling, so its gap with that may be too wide."]}, "run_times": {"this_property": ["Our DFT code, r²SCAN+rVV10 single point with electric field gradients (16 atoms, 100 k-points): 14 s on 4 vCPUs (AMD EPYC)."]}}